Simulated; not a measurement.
{"formula": "Mn3O4", "space_group": "I4_1/amd", "property": "the optical frequencies, with the atoms that move in each", "method": {"name": "lattice dynamics at Γ, starting from the crystal as relaxed in PBE", "program": "our DFT code", "run_in": "PBE", "as_run": ["Our DFT code calculated the vibrations at Γ by perturbation theory in PBE, for the relaxed crystal, in its magnetic order and averaged over that order's domains."], "in_general": "The harmonic frequencies at the zone centre of the primitive cell are calculated in the ground state's own method and magnetic order, for a metal or an insulator. They leave out the longitudinal shift, anharmonicity and the rest of the zone, so they can't show that a crystal is stable. Against 15 or more crystals' measurements, r²SCAN's and HSE06's highest frequency was typically 2 or 3% off, more if soft. Our DFT code gives the force constants, or VASP the forces on displaced atoms, from which our own scripts take them. The scripts impose the crystal's symmetry and the acoustic sum rule, and find the modes."}, "notes": ["Our DFT code calculated the vibrations at Γ by perturbation theory in PBE, for the relaxed crystal, in its magnetic order and averaged over that order's domains."], "values": {"lowest_optical_vibration_at_Γ_in_cm⁻¹": 111, "highest_vibration_at_Γ_without_the_longitudinal_shift_in_cm⁻¹": 584}, "structure": {"origin_choice": 2, "cell": {"a": 5.754, "c": 9.57}, "sites": [["Mn", "4a", 0, 0.75, 0.125], ["Mn", "8d", 0, 0, 0.5], ["O", "16h", 0, 0.026, 0.2546]], "relaxed_in": "PBE", "starting_structure": "a measured one from the Crystallography Open Database"}, "notes_on_the_results": {"notes": ["Optical vibrations at Γ in cm⁻¹, each with the element that has the largest share of its kinetic energy: 111 (×2, 84% Mn), 140 (×2, 93% Mn), 149 (×2, 78% Mn), 155 (73% Mn), 156 (94% Mn), 158 (92% Mn), 203 (×2, 59% O), 207 (82% Mn), 242 (67% O), 244 (89% Mn), 259 (×2, 84% O), 269 (100% O), 321 (75% O), 329 (52% Mn), 334 (×2, 53% O), 353 (83% Mn), 374 (100% O), 387 (100% O), 400 (61% O), 437 (82% O), 455 (×2, 95% O), 459 (×2, 67% O), 481 (89% O), 529 (×2, 100% O), 551 (×2, 71% O), 553 (80% O), 568 (98% O), 579 (100% O), 584 (85% O). In a polar crystal these are the transverse frequencies.", "Each element's frequency in cm⁻¹, if one of its atoms moved in every primitive cell, all in step, with the other atoms held, as a root mean square over sites and directions: Mn 257 and O 417. The root mean square of all the frequencies at Γ, with the three acoustic ones as zero, is 358 cm⁻¹."]}, "run_times": {"this_calculation": ["Our DFT code, PBE DFPT Γ-point phonons with their ground state (14 atoms, 144 k-points, spin-polarised): 14 min on 16 vCPUs (Intel Xeon)."]}}